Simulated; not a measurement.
{"formula": "La8P3Te4Se", "space_group": "R-3m", "property": "plasma frequency and Fermi velocity", "method": {"name": "r²SCAN+rVV10", "program": "The DFT code and BoltzTraP2 26.3.1", "known_error": "In our tests on 28 metals, its plasma frequencies missed the measured ones by 13% in the median and were mostly too high, most of all in the magnets Fe and FeSn, at 1.7 and 2.6 times the measured."}, "notes": ["BoltzTraP2 interpolated the bands from 7106 irreducible k-points. The sums over the Fermi surface are at 300 K, without spin–orbit coupling. The plasma frequency is Drude's, unscreened. All electrons are taken to have one mean free path λ, which isn't calculated. Correlations that make electrons heavier are left out."], "values": {"plasma_frequency_eV": 2.75, "rms_fermi_velocity_1e5_m_per_s": 4.64, "resistivity_times_mean_free_path_1e-16_ohm_m2": 32.5, "lowest_plasma_frequency_eV": 2.11, "highest_plasma_frequency_eV": 3.03, "resistivity_times_mean_free_path_along_best_axis_1e-16_ohm_m2": 27.7, "resistivity_times_mean_free_path_along_worst_axis_1e-16_ohm_m2": 49.7}, "structure": {"cell": {"a": 8.736, "c": 22.228}, "sites": [["La", "6c", 0, 0, 0.2385], ["La", "18h", 0.1623, 0.8377, 0.0939], ["P", "9d", 0.5, 0, 0.5], ["Te", "3a", 0, 0, 0], ["Te", "9e", 0.5, 0, 0], ["Se", "3b", 0, 0, 0.5]], "relaxed_in": "r²SCAN+rVV10", "starting_structure": "a calculated one from the Alexandria database"}, "ground_state": {"method": "r²SCAN+rVV10", "program": "dft", "energy_above_hull_meV_per_atom": 0, "magnetic_order": "none"}, "notes_on_the_results": {"notes": ["The plasma frequency is 3.03 eV in the ab plane and 2.11 along c, with a root mean square of 2.75. On their own k-mesh, these sums have 0.41 states per eV and atom at the Fermi level.", "The resistivity times λ is 27.7 × 10⁻¹⁶ Ω m² in the ab plane and 49.7 along c, with a harmonic mean of 32.5."]}, "run_times": {"this_property": ["r²SCAN+rVV10 single point with band energies, 19 runs (16 atoms, 98 k-points): from 16 s (bands at 28 k-points) to 2.9 min (bands at 1,248 k-points) on 16 vCPUs (AMD EPYC), summing to 32 min.", "BoltzTraP2, band interpolation and Boltzmann transport, 6 runs (16 atoms, 6 bands): from 2 s (28 irreducible k-points) to 38 s (2,496 irreducible k-points) on 4 vCPUs (AMD EPYC), summing to 55 s.", "BoltzTraP2, band interpolation and Boltzmann transport (16 atoms, 6 bands, 7,106 irreducible k-points): 3.1 min on 32 vCPUs (Intel Xeon).", "Together these used 10 vCPU-hours."]}}